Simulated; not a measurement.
{"formula": "KLiPuO3", "space_group": "P2_1/m", "property": "relaxed structure and formation energy", "method": {"name": "r²SCAN", "program": "dft", "known_error": "On compounds of Pa to Cm in our tests, with or without rVV10, it missed over 50 measured formation enthalpies by 0.07 to 0.08 eV per atom and 147 volumes by 2.2% on average."}, "notes": ["A learned potential took the relaxation's first steps, and DFT finished it. No distortion of lower symmetry was looked for, except any that an order of spins or orbitals brings, so the crystal may be unstable against one.", "The values with spin–orbit coupling rest on a further run, with no atom moved and the spins started along c. All the others leave it out. With Pa to Cm we haven't tested the coupling's effect on the formation energy against measurement, and it can differ much between functionals and between programs.", "The hull is built from a list of measured and predicted phases of these elements, in the same method. Most of those were relaxed by a learned potential and then loosely by DFT, which in a few left the potential's cell as it was.", "In our tests the cohesive energies of Th to Cm missed by up to 1 eV per atom.", "The density takes Pu's mass number as 244.", "A label such as O1 counts that element's sites, in the structure's order.", "The formation energy is relative to bcc K, bcc Li, distorted δ-Pu (not its usual form, antiferromagnetic in r²SCAN, unlike the real metal) and O₂ molecules.", "Our list of phases has no other structure of this formula, so none was compared.", "A partly filled 5f shell has several states in r²SCAN, and a calculation can end in one that is up to 0.1 eV per atom above the lowest, with another gap and another ranking of the magnetic orders.", "The moments on plutonium are the spins alone, without the orbital moment, which opposes the spin and is usually as large or larger. The real moments on plutonium, and their order, may be quite different, or they may vanish.", "Plutonium has no stable isotope, so this crystal is radioactive.", "With spin–orbit coupling a gap in r²SCAN is usually too narrow, so it needn't be nearer the real one than the gap without.", "r²SCAN can choose the wrong magnetic order, or give one to a crystal that really has none."], "caution": "Some of these results are doubtful; see the notes after them.", "structure": {"cell": {"a": 7.444, "b": 3.537, "c": 7.53, "beta": 105.26}, "sites": [["K", "2e", 0.2517, 0.25, 0.2971], ["Li", "2e", 0.9067, 0.25, 0.4282], ["Pu", "2e", 0.3377, 0.25, 0.823], ["O", "2e", 0.0515, 0.25, 0.6748], ["O", "2e", 0.6399, 0.25, 0.3502], ["O", "2e", 0.6459, 0.25, 0.9698]], "relaxed_in": "r²SCAN", "before_relaxation": {"source": "a calculated one from the Alexandria database", "space_group": "P2_1/m", "cell": {"a": 7.479, "b": 3.524, "c": 7.709, "beta": 106.2}, "sites": [["K", "2e", 0.246, 0.25, 0.2885], ["Li", "2e", 0.9055, 0.25, 0.4277], ["Pu", "2e", 0.3407, 0.25, 0.8248], ["O", "2e", 0.0518, 0.25, 0.6767], ["O", "2e", 0.6352, 0.25, 0.3439], ["O", "2e", 0.6482, 0.25, 0.9745]]}}, "values": {"formation_energy_eV_per_atom": -2.626, "energy_above_hull_meV_per_atom": 44, "cohesive_energy_eV_per_atom": 4.99, "band_gap_eV": 0.79, "gap_is_direct": false, "least_direct_gap_eV": 0.92, "density_g_per_cm3": 5.87, "volume_Å3_per_atom": 15.94, "magnetic_order": "ferromagnetic", "kind_of_order_is_decided_in_this_method": false, "net_moment_μB_per_formula_unit": 4.0, "formation_energy_with_spin_orbit_eV_per_atom": -2.647, "band_gap_with_spin_orbit_eV": 0.68, "dimensions_of_bonding": 3, "is_polar": false, "nearest_neighbours_Å": {"Li–O": 1.89, "Pu–O": 2.13, "K–O": 2.81}, "neighbours": {"K": "7 O (1 at 2.81, 4 at 2.92 and 2 at 3.12 Å) and 1 Li at 2.98 Å [1 more O at 3.54 Å]", "Li": "4 O (1 at 1.89, 1 at 1.92 and 2 at 1.99 Å) [LiO₄, with angles of 98, 106, 125 and 126°]", "Pu": "6 O at 2.13 to 2.34 Å [PuO₆ octahedron, angles 78 to 105°]", "O1": "3 Li (1 at 1.89 and 2 at 1.99 Å), 1 Pu at 2.13 Å and 2 K at 2.92 Å", "O2": "1 Li at 1.92 Å, 2 Pu at 2.23 Å and 3 K (1 at 2.81 and 2 at 3.12 Å)", "O3": "3 Pu (1 at 2.27 and 2 at 2.34 Å) and 2 K at 2.92 Å"}, "shortest_distances_of_other_pairs_Å": {"Li–Li": 2.33, "Li–Pu": 2.86, "K–K": 3.54, "Pu–Pu": 3.54, "K–Pu": 3.79}, "lowest_mixture_of_other_formulas": [{"formula": "K2PuO3", "space_group": "C2/c", "share_of_atoms": 0.5, "formation_energy_eV_per_atom": -2.559, "structure_is_by_analogy": true}, {"formula": "Li2O", "space_group": "Fm-3m", "share_of_atoms": 0.25, "formation_energy_eV_per_atom": -1.982, "structure_is_from": "the Materials Project"}, {"formula": "PuO2", "space_group": "Fm-3m", "share_of_atoms": 0.25, "formation_energy_eV_per_atom": -3.581, "structure_is_from": "the Materials Project"}], "energy_above_that_mixture_meV_per_atom": 44}, "notes_on_the_results": {"notes": ["Through its 4 O, Li shares edges with 2 Li and 2 Pu, and corners with 2 Li (Li–O–Li 126°) and 1 Pu. Through its 6 O, Pu shares edges with 2 Li and 4 Pu, and a corner with 1 Li. That count leaves out K.", "The magnetic order is undecided, since the lowest states are too close to rank with confidence.", "The band gap is indirect, from the zone-boundary point k = (0, 0, 0.5) to a point near k = (0.48, 0.23, −0.49). Both edges of the gap belong to the majority spin. The least direct gap within one spin lies at the zone-boundary point k = (0, 0, 0.5). r²SCAN puts the filled 5f levels of plutonium too high and the empty ones too low, so the real gap may be much wider than r²SCAN's, as it was by 1.5 to 2 eV in our tests of three dioxides. Here k is in the reciprocal axes of the conventional cell."]}, "run_times": {"relaxation_and_ground_state": ["The learned potential PET-OMat, first guess at the structure, which DFT may not use (12 atoms): 8 s on 4 vCPUs (Intel Xeon).", "r²SCAN single point, 8 runs (12 atoms, spin-polarised): from 26 s (48 k-points) to 58 s (72 k-points, light settings) on 4 vCPUs (Intel Xeon), summing to 5.6 min.", "r²SCAN single point, 14 runs (spin-polarised): from 10 s (24 atoms, 36 k-points, light settings) to 5.9 min (48 atoms, 60 k-points) on 16 vCPUs (Intel Xeon), summing to 12 min.", "r²SCAN relaxation, 2 runs (spin-polarised): 70 s (12 atoms, 100 k-points, 10 steps) and 5.6 min (48 atoms, 18 k-points, 6 steps) on 16 vCPUs (Intel Xeon).", "r²SCAN single point with band energies, 3 runs (12 atoms, spin-polarised): from 10 s (72 k-points, bands at 22 k-points) to 70 s (240 k-points, bands at 201 k-points) on 16 vCPUs, summing to 1.7 min.", "r²SCAN+SOC single point with band energies, 2 runs (12 atoms, 72 k-points): 3.1 min (with a search for the band edges over many further k-points) and 3.3 min (bands at 22 k-points) on 16 vCPUs.", "Together these used 7.7 vCPU-hours."]}}